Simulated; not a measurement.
{"formula": "Sn(SeO3)2", "space_group": "P2_1/c", "property": "point defect", "of": {"defect": "Sb on Sn's site"}, "method": {"name": "r²SCAN supercell at one k-point, searched from several starting structures in PBEsol, relaxed in VASP, given its energies by single points in our DFT code, corrected for its size, and set against HSE06's band edges", "program": "VASP 6.6.1 for the supercells' structures, with our DFT code for their energies, our DFT code for the band edges and the permittivity, and pydefect 0.10.1 for the correction", "known_error": "Twenty donors' levels were 0.15 eV from measured ones on average, but the seven deeper than 0.1 eV were 0.4 off and the worst 1.4; formation energies were 0.5 eV off for Schottky and Frenkel pairs, nearly all in halides, and a like calculation of neutral oxygen vacancies was 0.8 eV off. All those tests but the oxygen vacancies' had VASP's energies for the supercells, and not our DFT code's. The cells weren't relaxed again in our DFT code, which would usually change the energies only slightly. A capture's relaxation and emission peak are more sensitive to that."}, "notes": ["Charges from +1 to −1 were calculated, in a supercell of 54 atoms whose images lie 9.6 Å apart. There, at one mean-value k-point, away from Γ, VASP relaxed eleven defect structures with PBEsol, and then, with r²SCAN, the best at each charge that the defect held. A relaxation stops, often at its first step in the second functional, once it is predicted to gain under 4 meV more in the first or 8 meV in the second, and that gain is counted. One that runs out of steps may have up to 50 meV left. The size correction (after Kumagai and Oba) uses a static permittivity of 5.3 to 12.5 by axis.", "The remaining notes are on the crystal's structure and ground state.", "The gap in r²SCAN is typically 20 to 30% too narrow, by our tests."], "caution": "Some of these results are doubtful; see the notes after them.", "values": {"host_band_gap_eV": 4.95, "stable_charges": [1, -1], "transition_levels": [{"charges": "+1/-1", "above_valence_band_eV": 3.24, "below_conduction_band_eV": 1.71}], "formation_energy_with_fermi_level_at_valence_band_top_eV": {"+1": -2.41, "0": 0.98, "-1": 4.06}, "formation_energy_with_fermi_level_in_mid_gap_eV": 0.07, "growth_for_these_energies": {"favours_the_defect": "most", "chemical_potentials_from_elements_at_0_K_eV": {"Sb": -2.3, "Sn": -3.63}, "in_equilibrium_with": ["O₂ gas at 1000 K and 1 bar", "elemental Se", "solid SbO₂ from the Materials Project"]}, "capture_of_a_carrier": {"charge_before": -1, "captures": "hole", "zero_phonon_line_eV": 3.08, "relaxation_energy_eV": 1.13, "mean_phonon_energy_meV": 63, "huang_rhys_factor": 17.9, "classical_barrier_to_nonradiative_capture_eV": 0.84, "emission_peak_if_radiative_eV": 1.95, "emission_width_at_300_K_eV": 0.69}}, "structure": {"cell": {"a": 4.811, "b": 8.594, "c": 7.036, "beta": 111.43}, "sites": [["Sn", "2a", 0, 0, 0], ["Se", "4e", 0.3616, 0.1509, 0.6883], ["O", "4e", 0.0827, 0.0646, 0.7433], ["O", "4e", 0.2782, 0.1567, 0.1984], ["O", "4e", 0.3493, 0.6538, 0.5794]], "relaxed_in": "r²SCAN", "starting_structure": "a calculated one from the Materials Project"}, "ground_state": {"method": "r²SCAN", "program": "our DFT code", "energy_above_hull_meV_per_atom": 0, "magnetic_order": "none"}, "notes_on_the_results": {"notes": ["Aligned by the mean electrostatic potential, HSE06's valence-band top lies 0.61 eV below r²SCAN's, and its conduction-band bottom 0.33 eV above r²SCAN's, whose gap is 4.01 eV with the supercell's settings. These values leave out spin–orbit coupling, which hardly changes the ground state's gap. Unless it is said below, a deep level stays put while those edges move, so its depth changes by that edge's shift.", "The formation energies and levels are from single points in our DFT code with r²SCAN, at the same k-point, on the structures that VASP relaxed: the perfect cell's and the defect's at charges of +1, 0 and −1. The elements' energies are our DFT code's too, as the chemical potentials are. The structures, the spins, the orbitals that decide which states count and the relaxation that follows a capture are VASP's. So are r²SCAN's own gap and band edges above, and the energy by which the perfect crystal traps a carrier, which therefore compares only roughly with the energies here.", "The level (+1/−1) takes more than one electron at once (negative U), and there the charge 0 lies 0.16 eV higher.", "At a charge of +1, it has 6 O at 1.99 Å, where Sn had 6 O at 2.05 Å. At a charge of −1, it has 6 O at 2.14 to 2.41 Å, where Sn had 6 O at 2.05 Å.", "At a charge of −1 the defect can capture a hole from the valence-band top, which frees 3.08 eV. The atoms then move, by 4.1 amu^½ Å in mass-weighted distance, and give 1.13 eV to phonons, so the emission peaks at 1.95 eV. Of that relaxation, 0.35 eV is the correction for the cell's size, mostly for the ions' polarisation beyond it. The motion and its forces are only those within the cell. By the forces that set off that motion, the phonons' mean energy is 63 meV, and so the Huang–Rhys factor is 18. That makes the band 0.63 eV wide at half its height in the cold, and 0.69 eV at 300 K. The two states' parabolas cross 0.84 eV up, which is the classical barrier to capture without light. Any error in HSE06's gap passes into these energies. This capture is at the level (0/−1), 3.08 eV above the valence-band top and 1.87 eV below the conduction-band bottom. That isn't among the levels above, since the state at a charge of 0 misses being stable by 0.16 eV where it comes nearest. In that state, with one unpaired electron and 31% of the atoms' spin on one Sb, it has 6 O at 2.08 to 2.12 Å, where Sn had 6 O at 2.05 Å. Stiff modes rule the phonons' mean energy, so the Huang–Rhys factor is a lower bound. The hole is taken from its band's edge, though by this method it first traps itself in this crystal, by 0.57 eV, which would lower the zero-phonon line by as much. In our tests in GaN, this method's emission peaks were 0.15 to 0.9 eV too low.", "O₂ is taken as no richer than at 1000 K and 1 bar, and all else is at 0 K. With the Fermi level less than 2.41 eV above the valence-band top, or less than 0.89 eV below the conduction-band bottom, its energy is below zero, so it would form until it had pushed the Fermi level back.", "Only the nearest neighbours are listed, so longer bonds may be left out. HSE06 often makes so wide a gap too narrow, by a few tenths of an eV or, in the widest, by over 2 eV, so levels may lie further from one edge or both than is given, and one just inside the true gap may be missed. The edges' error also passes into the formation energies of charged states, and of those with a shallow or localised carrier.", "Another form of this crystal is 3 meV per atom lower, so this one may be unstable to a distortion that this supercell can't hold."]}, "run_times": {"this_property": ["Our DFT code, r²SCAN single point, 5 runs: from 13 s (18 atoms, 40 k-points) to 38 s (54 atoms, 1 k-point, spin-polarised) on 4 vCPUs, summing to 1.8 min.", "Our DFT code, HSE06 single point with band energies (18 atoms, 24 k-points, bands at 2 k-points): 61 s on 16 vCPUs (AMD EPYC).", "Our DFT code, r²SCAN single point with band energies (18 atoms, 72 k-points, bands at 4 k-points): 25 s on 4 vCPUs (AMD EPYC).", "Our DFT code, r²SCAN DFPT Γ-point phonons, permittivity and Born charges with their ground state (18 atoms, 40 k-points, further k-points of its own for the field's response): 45 s on 16 vCPUs (AMD EPYC).", "pydefect, finite-size charge corrections, 11 runs: 2 to 3 s each on 4 vCPUs, summing to 25 s.", "Its runs, timed or not, include those on the perfect crystal, and any on an element, but not those behind its hull of competing phases."]}}